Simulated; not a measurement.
{"material": "amorphous Si₆₃Sr₂₀Mg₁₇ oxide", "family": "silicate glasses and oxynitrides", "design": {"base": "Si", "second": "Sr", "second_percent": 20, "third": "Mg", "third_percent": 17, "fourth": null, "fourth_percent": 0, "nitrogen": 0}, "nominal_atomic_percent": {"Mg": 6.46, "O": 61.98, "Si": 23.95, "Sr": 7.6}, "method": "One cell of this glass, which learned potentials quenched from the melt and DFT then relaxed. One cell's values scatter about the glass's. Springs kept the hot anions from pairing. So fast a quench leaves more disorder than a real glass has, and the composition may really crystallise or unmix. VASP then calculated the cells in r²SCAN+rVV10 at one k-point, without spin. A cell counts as relaxed if no force is over 0.15 eV/Å. A learned potential proposes how the ions follow a strain or a field, and directions in which it slides are pinned. That can leave one cell's modulus a fifth too high. The moduli are Voigt's averages, an upper bound. Neighbours are counted within 1.32 times the cation's usual distance to its three nearest anions, and their means are over the cations. The mean bond length averages each kind of bond's median. The formation energy is from the elements' crystals and molecules, whose runs had their own cutoff and k-meshes, with no correction. The electrons' responses are plain r²SCAN's. The spectrum is of independent electrons on a finer mesh, with the empty bands raised by HSE06's shift. Tauc's line is fitted where α is 30,000 to 200,000 per cm, and no gap is given where it ends well below the cells' lowest transitions. The index is at 633 nm, from ε∞ in a finite field, with that spectrum's dispersion.", "check_against_measurements": {"summary": "Against measurements on dense films and bulk glasses of oxides and oxynitrides, this method's mean error, and its root-mean-square error in a change, were: density 1% low and 5% (45 cases); Young's modulus 18% low and 21% (29 cases); index 1% high and 3% (34 cases); dielectric constant κ 3% low and 37% (76 cases); Tauc gap 13% low and 23% (31 cases, and 1 with no value). Over amorphous materials of all sorts, they were 1% high and 2% for 50 bond lengths, and 1% high and 13% for 53 coordination numbers. No formation energy or thermal conductivity was compared.", "properties": {"density": {"bar": "met", "least_change_taken_as_resolved": "12%"}, "Young's modulus": {"bar": "missed, with an error in a change of 21% (23% among films), against a bar of 11% and 64% for predicting no change", "least_change_taken_as_resolved": "26%"}, "refractive index": {"bar": "missed, with an error in a change of 4.1% among films, against a bar of 3.5% and 19% for predicting no change", "least_change_taken_as_resolved": "7%"}, "dielectric constant κ": {"bar": "missed, with an error in a change of 37% (45% among films), against a bar of 15% and 90% for predicting no change", "least_change_taken_as_resolved": "57%"}, "Tauc gap": {"bar": "missed, with an error in a change of 23%, against a bar of 9% and 39% for predicting no change", "least_change_taken_as_resolved": "26%"}, "mean bond length": {"bar": "missed, with an error in a change of 2.7% among films, against a bar of 2% and 22% for predicting no change", "least_change_taken_as_resolved": "4%"}, "mean coordination number": {"bar": "missed, with an error in a change of 13% (15% among films), against a bar of 10% and 69% for predicting no change", "least_change_taken_as_resolved": "17%"}}}, "atoms_in_the_cell": {"Mg": 7, "O": 62, "Si": 24, "Sr": 7}, "density_g_per_cm3": 2.825, "youngs_modulus_gpa": 60.128, "mean_coordination": 4.5, "mean_bond_length_angstrom": 1.927, "formation_energy_ev_per_atom": -3.054, "static_dielectric_constant": 6.315, "refractive_index": 1.551, "tauc_gap_ev": 6.299, "bulk_modulus_gpa": 42.259, "shear_modulus_gpa": 23.806, "electronic_dielectric_constant": 2.374, "hse06_gap_between_levels_at_gamma_ev": 5.287, "failures": [], "structure_from_the_learned_potential": {"cubic_cell_side_angstrom": 11.348, "positions_angstrom": {"Mg": [[2.066, 1.676, 6.92], [7.307, 8.54, 4.336], [11.129, 11.06, 5.307], [7.149, 4.37, 7.649], [2.659, 5.848, 10.735], [2.713, 2.031, 0.768], [4.799, 6.871, 9.384]], "O": [[2.375, 9.494, 7.833], [5.772, 0.338, 9.246], [3.664, 3.935, 4.564], [5.138, 8.197, 3.646], [11.245, 3.769, 1.44], [4.814, 10.419, 7.098], [7.97, 0.004, 2.291], [4.181, 8.864, 1.258], [4.703, 7.991, 7.755], [0.291, 0.818, 6.84], [0.289, 7.118, 4.998], [1.656, 8.311, 1.022], [8.75, 3.373, 10.58], [1.147, 4.657, 4.301], [6.595, 3.533, 5.93], [2.493, 5.62, 6.335], [9.98, 0.668, 3.922], [10.372, 7.776, 1.052], [6.423, 7.011, 10.677], [7.457, 6.341, 4.136], [3.109, 2.282, 2.619], [2.148, 3.808, 11.276], [0.741, 6.457, 2.549], [2.678, 10.318, 10.9], [2.595, 5.595, 8.852], [11.17, 4.096, 10.066], [3.166, 6.428, 3.977], [2.267, 1.667, 4.979], [10.155, 2.099, 8.661], [3.315, 7.714, 10.439], [8.403, 9.924, 0.175], [6.766, 8.979, 2.01], [6.29, 6.078, 7.923], [4.52, 5.32, 10.797], [1.141, 0.786, 0.712], [1.793, 3.431, 7.645], [6.75, 1.893, 11.251], [3.892, 1.515, 7.665], [5.916, 10.953, 0.491], [0.106, 9.978, 10.75], [6.422, 3.598, 9.28], [9.099, 5.975, 6.28], [10.57, 9.335, 6.233], [9.199, 4.531, 8.31], [5.012, 1.834, 4.57], [0.053, 9.623, 3.852], [0.172, 5.609, 7.52], [9.989, 5.37, 3.911], [0.994, 0.638, 9.349], [0.815, 5.989, 0.067], [9.994, 10.846, 8.439], [6.78, 4.512, 0.506], [7.962, 10.374, 4.711], [4.167, 1.557, 10.967], [3.482, 8.68, 5.577], [6.946, 8.254, 6.288], [9.329, 7.912, 4.377], [9.717, 7.196, 8.593], [5.522, 6.517, 1.718], [6.399, 1.007, 6.786], [7.571, 1.618, 4.44], [5.09, 6.53, 5.601]], "Si": [[5.904, 7.205, 6.875], [0.481, 7.196, 1.152], [5.115, 0.522, 7.751], [2.949, 8.838, 0.158], [3.486, 2.294, 4.164], [3.721, 9.205, 7.134], [10.807, 8.539, 4.858], [9.856, 3.464, 9.422], [9.94, 5.911, 7.693], [5.361, 8.137, 2.025], [2.623, 5.128, 4.836], [1.21, 11.128, 10.771], [8.928, 6.334, 4.703], [10.998, 0.724, 8.347], [8.386, 0.319, 3.858], [5.831, 5.822, 0.219], [1.706, 5.016, 7.653], [4.123, 7.506, 4.721], [7.137, 3.349, 10.691], [7.27, 10.369, 1.168], [5.577, 0.837, 10.821], [0.603, 4.283, 0.143], [6.375, 2.005, 5.48], [0.169, 5.908, 3.906]], "Sr": [[8.108, 10.233, 7.147], [0.228, 8.903, 8.494], [5.925, 4.676, 3.737], [0.457, 2.284, 3.106], [3.802, 3.349, 9.285], [8.713, 7.718, 10.724], [10.518, 10.199, 1.565]]}}, "structure_relaxed_by_dft": {"cubic_cell_side_angstrom": 11.291, "positions_angstrom": {"Mg": [[2.069, 1.666, 6.877], [7.269, 8.492, 4.307], [11.147, 10.991, 5.265], [7.093, 4.331, 7.613], [2.629, 5.838, 10.702], [2.701, 2.062, 0.766], [4.747, 6.831, 9.328]], "O": [[2.357, 9.511, 7.798], [5.746, 0.318, 9.21], [3.656, 3.875, 4.618], [5.124, 8.169, 3.644], [11.148, 3.789, 1.433], [4.804, 10.371, 7.032], [7.924, 0.013, 2.285], [4.163, 8.828, 1.27], [4.659, 7.956, 7.708], [0.309, 0.795, 6.814], [0.297, 7.048, 4.958], [1.648, 8.287, 1.033], [8.717, 3.316, 10.541], [1.145, 4.591, 4.269], [6.546, 3.531, 5.891], [2.451, 5.64, 6.288], [9.961, 0.645, 3.891], [10.293, 7.777, 1.115], [6.384, 7.009, 10.626], [7.401, 6.321, 4.073], [3.126, 2.313, 2.601], [2.125, 3.83, 11.241], [0.769, 6.388, 2.511], [2.691, 10.31, 10.877], [2.587, 5.593, 8.809], [11.12, 4.064, 9.99], [3.172, 6.357, 3.917], [2.244, 1.589, 4.931], [10.083, 2.079, 8.578], [3.282, 7.697, 10.382], [8.365, 9.911, 0.148], [6.762, 8.925, 2.001], [6.212, 6.023, 7.911], [4.488, 5.298, 10.755], [1.126, 0.809, 0.742], [1.778, 3.432, 7.572], [6.705, 1.869, 11.248], [3.895, 1.526, 7.611], [5.854, 10.877, 0.5], [0.13, 9.926, 10.709], [6.387, 3.54, 9.241], [9.037, 5.921, 6.224], [10.552, 9.273, 6.205], [9.128, 4.512, 8.273], [5.0, 1.773, 4.551], [0.101, 9.554, 3.814], [0.154, 5.624, 7.513], [9.925, 5.322, 3.851], [0.995, 0.684, 9.334], [0.754, 6.003, 0.026], [9.978, 10.757, 8.438], [6.752, 4.493, 0.502], [7.934, 10.316, 4.706], [4.131, 1.57, 10.895], [3.428, 8.628, 5.539], [6.928, 8.178, 6.264], [9.29, 7.872, 4.346], [9.599, 7.192, 8.53], [5.494, 6.478, 1.721], [6.412, 1.003, 6.767], [7.565, 1.632, 4.416], [5.052, 6.477, 5.573]], "Si": [[5.862, 7.152, 6.847], [0.462, 7.186, 1.156], [5.114, 0.519, 7.705], [2.939, 8.818, 0.171], [3.476, 2.253, 4.154], [3.691, 9.175, 7.084], [10.777, 8.479, 4.823], [9.798, 3.433, 9.361], [9.853, 5.894, 7.646], [5.347, 8.098, 2.025], [2.614, 5.084, 4.812], [1.216, 11.096, 10.738], [8.872, 6.293, 4.647], [10.956, 0.711, 8.314], [8.36, 0.315, 3.85], [5.807, 5.805, 0.218], [1.685, 5.021, 7.61], [4.09, 7.456, 4.689], [7.104, 3.311, 10.655], [7.23, 10.323, 1.159], [5.534, 0.825, 10.776], [0.572, 4.293, 0.134], [6.362, 1.993, 5.454], [0.168, 5.843, 3.861]], "Sr": [[8.128, 10.101, 7.139], [0.255, 8.803, 8.478], [5.893, 4.631, 3.68], [0.44, 2.266, 3.06], [3.789, 3.356, 9.219], [8.672, 7.706, 10.687], [10.453, 10.202, 1.571]]}}, "run_times": ["melt and quench on the learned potential PET-MAD-S 1.6 (with VASP's single points, to correct its pressure), 6 runs (100 to 102 atoms): 6,929 to 8,523 s each on 4 vCPUs (AMD EPYC).", "r²SCAN+rVV10 relaxation in VASP, 6 runs (100 to 102 atoms): 207 to 517 s each on 16 vCPUs (Intel Xeon).", "r²SCAN response to a field in VASP, 4 runs (100 atoms): 1,174 to 1,664 s each on 16 vCPUs (AMD EPYC).", "r²SCAN+rVV10 force constants in VASP, 4 runs (100 atoms): 427 to 772 s each on 16 vCPUs (AMD EPYC, Intel Xeon).", "r²SCAN+rVV10 elastic constants in VASP, 6 runs (100 to 102 atoms): 700 to 1,187 s each on 16 vCPUs (AMD EPYC, Intel Xeon).", "HSE06 levels in VASP, 4 runs (100 atoms): 140 to 193 s each on 16 vCPUs (AMD EPYC, Intel Xeon).", "r²SCAN optical spectrum in VASP, 4 runs (100 atoms): 312 to 551 s each on 16 vCPUs (AMD EPYC, Intel Xeon).", "r²SCAN response to a field in VASP (again, by damped steps, as the Born charges had missed their sum rule) (100 atoms): 1,530 s on 16 vCPUs (AMD EPYC)."]}